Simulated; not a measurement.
{"formula": "K2PbCu(NO2)6", "space_group": "Fmmm", "property": "infrared spectrum", "method": {"name": "r²SCAN, from the harmonic vibrations at Γ and the Born charges, with those charges from Berry phases, and with the electronic permittivity in HSE06", "program": "dft", "known_error": "In our tests of r²SCAN on 200 measured infrared and Raman lines of 41 crystals, half of the frequencies were within 1.6% and nine in ten within 7%, soft ones worst, but no intensity was compared with a measurement; none of those tests was on a magnet."}, "notes": ["In our tests HSE06's electronic permittivity was 5% below the measured one in MnO, and 7 to 25% below PBEsol+U's in four oxides.", "By symmetry, the optical modes are 9Ag + 7B1g + 7B2g + 7B3g, seen in Raman spectra alone; 10B1u + 10B2u + 10B3u, seen in infrared spectra alone; and 3Au, seen in neither.", "Only a few kinds of bond are examined in naming a mode's motion, so it may also stretch others.", "The lines are at their harmonic, transverse frequencies. Stability away from Γ wasn't calculated. Intensities are areas, averaged over directions and for a mole of the formula as it's written. A relative one has the largest as 100, and is null where symmetry forbids the line. Brackets give the direction of the field that is absorbed. Only the main shares of the kinetic energy are given.", "The values leave out spin–orbit coupling.", "The remaining notes are on the crystal's structure and ground state.", "r²SCAN can choose the wrong magnetic order, or give one to a crystal that really has none."], "caution": "Some of these results are doubtful; see the notes after them.", "structure": {"cell": {"a": 10.452, "b": 10.48, "c": 10.989}, "sites": [["K", "8f", 0.25, 0.25, 0.25], ["Pb", "4a", 0, 0, 0], ["Cu", "4b", 0, 0, 0.5], ["N", "8g", 0.3057, 0, 0], ["N", "8h", 0, 0.3055, 0], ["N", "8i", 0, 0, 0.2899], ["O", "16m", 0, 0.1016, 0.2303], ["O", "16n", 0.2451, 0, 0.0971], ["O", "16o", 0.1021, 0.245, 0]], "relaxed_in": "r²SCAN", "starting_structure": "a measured one from the Crystallography Open Database"}, "values": {"infrared_active_lines": 30, "strongest_line_cm-1": 1343, "its_intensity_km_per_mol": 1499, "total_intensity_km_per_mol": 7692, "highest_polar_longitudinal_frequency_cm-1": 1396, "lines": [{"frequency_cm-1": 59, "symmetry": "B1u (∥ c)", "relative_intensity": 6, "raman_active": false, "kinetic_energy": "K 82%"}, {"frequency_cm-1": 60, "symmetry": "B1g", "relative_intensity": null, "raman_active": true, "kinetic_energy": "K 99%"}, {"frequency_cm-1": 65, "symmetry": "B2u (∥ b)", "relative_intensity": 3, "raman_active": false, "kinetic_energy": "K 78%"}, {"frequency_cm-1": 66, "symmetry": "B2g", "relative_intensity": null, "raman_active": true, "kinetic_energy": "K 53%, O 33%"}, {"frequency_cm-1": 66, "symmetry": "B3g", "relative_intensity": null, "raman_active": true, "kinetic_energy": "K 86%"}, {"frequency_cm-1": 69, "symmetry": "B3u (∥ a)", "relative_intensity": 4, "raman_active": false, "kinetic_energy": "K 85%"}, {"frequency_cm-1": 71, "symmetry": "B2g", "relative_intensity": null, "raman_active": true, "kinetic_energy": "O 46%, K 43%"}, {"frequency_cm-1": 73, "symmetry": "Au", "relative_intensity": null, "raman_active": false, "kinetic_energy": "O 100%", "motion": "turns NO₂ groups"}, {"frequency_cm-1": 79, "symmetry": "B3g", "relative_intensity": null, "raman_active": true, "kinetic_energy": "O 63%, N 24%", "motion": "shifts NO₂ groups"}, {"frequency_cm-1": 81, "symmetry": "Au", "relative_intensity": null, "raman_active": false, "kinetic_energy": "O 100%", "motion": "turns NO₂ groups"}, {"frequency_cm-1": 82, "symmetry": "B1g", "relative_intensity": null, "raman_active": true, "kinetic_energy": "O 82%, N 17%", "motion": "shifts NO₂ groups"}, {"frequency_cm-1": 92, "symmetry": "B3u (∥ a)", "relative_intensity": 13, "raman_active": false, "kinetic_energy": "Pb 49%, N 23%, O 23%"}, {"frequency_cm-1": 97, "symmetry": "B2g", "relative_intensity": null, "raman_active": true, "kinetic_energy": "O 91%", "motion": "turns NO₂ groups"}, {"frequency_cm-1": 97, "symmetry": "B2u (∥ b)", "relative_intensity": 13, "raman_active": false, "kinetic_energy": "Pb 51%, O 26%"}, {"frequency_cm-1": 98, "symmetry": "B1u (∥ c)", "relative_intensity": 6, "raman_active": false, "kinetic_energy": "Pb 49%, O 25%"}, {"frequency_cm-1": 102, "symmetry": "B1u (∥ c)", "relative_intensity": 7, "raman_active": false, "kinetic_energy": "O 44%, Cu 32%", "motion": "shifts NO₂ groups"}, {"frequency_cm-1": 103, "symmetry": "B1g", "relative_intensity": null, "raman_active": true, "kinetic_energy": "O 93%", "motion": "turns NO₂ groups"}, {"frequency_cm-1": 104, "symmetry": "B2u (∥ b)", "relative_intensity": 1, "raman_active": false, "kinetic_energy": "O 58%, N 24%", "motion": "shifts NO₂ groups"}, {"frequency_cm-1": 108, "symmetry": "B3u (∥ a)", "relative_intensity": 0, "raman_active": false, "kinetic_energy": "O 63%, N 24%", "motion": "shifts NO₂ groups"}, {"frequency_cm-1": 108, "symmetry": "B3g", "relative_intensity": null, "raman_active": true, "kinetic_energy": "O 99%", "motion": "turns NO₂ groups"}, {"frequency_cm-1": 121, "symmetry": "B1u (∥ c)", "relative_intensity": 7, "raman_active": false, "kinetic_energy": "O 51%, Cu 35%"}, {"frequency_cm-1": 140, "symmetry": "B2g", "relative_intensity": null, "raman_active": true, "kinetic_energy": "O 78%, N 22%", "motion": "shifts NO₂ groups"}, {"frequency_cm-1": 146, "symmetry": "B3g", "relative_intensity": null, "raman_active": true, "kinetic_energy": "O 73%, N 27%", "motion": "shifts NO₂ groups"}, {"frequency_cm-1": 147, "symmetry": "B2u (∥ b)", "relative_intensity": 0, "raman_active": false, "kinetic_energy": "O 61%, Cu 31%", "motion": "shifts NO₂ groups"}, {"frequency_cm-1": 157, "symmetry": "B3u (∥ a)", "relative_intensity": 0, "raman_active": false, "kinetic_energy": "O 66%, Cu 22%", "motion": "shifts NO₂ groups"}, {"frequency_cm-1": 163, "symmetry": "B1g", "relative_intensity": null, "raman_active": true, "kinetic_energy": "O 82%, N 18%", "motion": "shifts NO₂ groups"}, {"frequency_cm-1": 167, "symmetry": "Au", "relative_intensity": null, "raman_active": false, "kinetic_energy": "O 100%", "motion": "turns NO₂ groups"}, {"frequency_cm-1": 171, "symmetry": "B1u (∥ c)", "relative_intensity": 6, "raman_active": false, "kinetic_energy": "O 77%, N 22%", "motion": "shifts NO₂ groups"}, {"frequency_cm-1": 172, "symmetry": "Ag", "relative_intensity": null, "raman_active": true, "kinetic_energy": "O 73%, N 27%", "motion": "shifts NO₂ groups"}, {"frequency_cm-1": 184, "symmetry": "B2u (∥ b)", "relative_intensity": 0, "raman_active": false, "kinetic_energy": "O 93%", "motion": "turns NO₂ groups"}, {"frequency_cm-1": 187, "symmetry": "Ag", "relative_intensity": null, "raman_active": true, "kinetic_energy": "O 72%, N 28%", "motion": "shifts NO₂ groups"}, {"frequency_cm-1": 195, "symmetry": "B3g", "relative_intensity": null, "raman_active": true, "kinetic_energy": "O 94%", "motion": "turns NO₂ groups"}, {"frequency_cm-1": 205, "symmetry": "B3u (∥ a)", "relative_intensity": 4, "raman_active": false, "kinetic_energy": "O 53%, N 31%", "motion": "turns NO₂ groups"}, {"frequency_cm-1": 236, "symmetry": "B2g", "relative_intensity": null, "raman_active": true, "kinetic_energy": "O 60%, N 40%", "motion": "turns NO₂ groups"}, {"frequency_cm-1": 256, "symmetry": "B1g", "relative_intensity": null, "raman_active": true, "kinetic_energy": "O 86%", "motion": "turns NO₂ groups"}, {"frequency_cm-1": 258, "symmetry": "B3u (∥ a)", "relative_intensity": 8, "raman_active": false, "kinetic_energy": "O 55%, N 44%", "motion": "turns NO₂ groups"}, {"frequency_cm-1": 259, "symmetry": "B2u (∥ b)", "relative_intensity": 14, "raman_active": false, "kinetic_energy": "O 46%, Cu 41%", "motion": "shifts NO₂ groups"}, {"frequency_cm-1": 264, "symmetry": "B1u (∥ c)", "relative_intensity": 0, "raman_active": false, "kinetic_energy": "O 78%", "motion": "turns NO₂ groups"}, {"frequency_cm-1": 267, "symmetry": "B2g", "relative_intensity": null, "raman_active": true, "kinetic_energy": "O 55%, N 45%", "motion": "turns NO₂ groups"}, {"frequency_cm-1": 275, "symmetry": "Ag", "relative_intensity": null, "raman_active": true, "kinetic_energy": "O 73%, N 27%", "motion": "shifts NO₂ groups"}, {"frequency_cm-1": 301, "symmetry": "B3u (∥ a)", "relative_intensity": 7, "raman_active": false, "kinetic_energy": "O 47%, Cu 40%"}, {"frequency_cm-1": 369, "symmetry": "B3g", "relative_intensity": null, "raman_active": true, "kinetic_energy": "N 77%, O 23%", "motion": "turns NO₂ groups"}, {"frequency_cm-1": 382, "symmetry": "B1u (∥ c)", "relative_intensity": 0, "raman_active": false, "kinetic_energy": "N 77%, O 22%", "motion": "turns NO₂ groups"}, {"frequency_cm-1": 407, "symmetry": "B1g", "relative_intensity": null, "raman_active": true, "kinetic_energy": "N 81%, O 19%", "motion": "turns NO₂ groups"}, {"frequency_cm-1": 414, "symmetry": "B2u (∥ b)", "relative_intensity": 1, "raman_active": false, "kinetic_energy": "N 81%, O 17%", "motion": "turns NO₂ groups"}, {"frequency_cm-1": 829, "symmetry": "B1u (∥ c)", "relative_intensity": 4, "raman_active": false, "kinetic_energy": "O 81%, N 19%", "motion": "bends NO₂ groups"}, {"frequency_cm-1": 834, "symmetry": "B2u (∥ b)", "relative_intensity": 14, "raman_active": false, "kinetic_energy": "O 76%, N 24%", "motion": "bends NO₂ groups"}, {"frequency_cm-1": 834, "symmetry": "Ag", "relative_intensity": null, "raman_active": true, "kinetic_energy": "O 78%, N 22%", "motion": "bends NO₂ groups"}, {"frequency_cm-1": 834, "symmetry": "Ag", "relative_intensity": null, "raman_active": true, "kinetic_energy": "O 80%, N 20%", "motion": "bends NO₂ groups"}, {"frequency_cm-1": 836, "symmetry": "B3u (∥ a)", "relative_intensity": 16, "raman_active": false, "kinetic_energy": "O 76%, N 24%", "motion": "bends NO₂ groups"}, {"frequency_cm-1": 852, "symmetry": "Ag", "relative_intensity": null, "raman_active": true, "kinetic_energy": "O 80%, N 20%", "motion": "bends NO₂ groups"}, {"frequency_cm-1": 1293, "symmetry": "B2u (∥ b)", "relative_intensity": 99, "raman_active": false, "kinetic_energy": "N 63%, O 37%", "motion": "stretches N–O antisymmetrically"}, {"frequency_cm-1": 1320, "symmetry": "B3g", "relative_intensity": null, "raman_active": true, "kinetic_energy": "N 62%, O 38%", "motion": "stretches N–O antisymmetrically"}, {"frequency_cm-1": 1335, "symmetry": "Ag", "relative_intensity": null, "raman_active": true, "kinetic_energy": "N 50%, O 50%", "motion": "stretches N–O symmetrically"}, {"frequency_cm-1": 1337, "symmetry": "B2u (∥ b)", "relative_intensity": 45, "raman_active": false, "kinetic_energy": "N 51%, O 49%", "motion": "stretches N–O symmetrically"}, {"frequency_cm-1": 1343, "symmetry": "B3u (∥ a)", "relative_intensity": 100, "raman_active": false, "kinetic_energy": "N 52%, O 47%", "motion": "stretches N–O"}, {"frequency_cm-1": 1349, "symmetry": "B1u (∥ c)", "relative_intensity": 34, "raman_active": false, "kinetic_energy": "N 55%, O 45%", "motion": "stretches N–O"}, {"frequency_cm-1": 1354, "symmetry": "Ag", "relative_intensity": null, "raman_active": true, "kinetic_energy": "N 53%, O 47%", "motion": "stretches N–O symmetrically"}, {"frequency_cm-1": 1363, "symmetry": "B3u (∥ a)", "relative_intensity": 43, "raman_active": false, "kinetic_energy": "N 63%, O 37%", "motion": "stretches N–O antisymmetrically"}, {"frequency_cm-1": 1368, "symmetry": "B1u (∥ c)", "relative_intensity": 58, "raman_active": false, "kinetic_energy": "N 62%, O 38%", "motion": "stretches N–O antisymmetrically"}, {"frequency_cm-1": 1377, "symmetry": "B2g", "relative_intensity": null, "raman_active": true, "kinetic_energy": "N 63%, O 37%", "motion": "stretches N–O antisymmetrically"}, {"frequency_cm-1": 1381, "symmetry": "B1g", "relative_intensity": null, "raman_active": true, "kinetic_energy": "N 63%, O 37%", "motion": "stretches N–O antisymmetrically"}, {"frequency_cm-1": 1390, "symmetry": "Ag", "relative_intensity": null, "raman_active": true, "kinetic_energy": "N 54%, O 46%", "motion": "stretches N–O symmetrically"}]}, "ground_state": {"method": "r²SCAN", "program": "dft", "energy_above_hull_meV_per_atom": 138, "magnetic_order": "ferromagnetic", "kind_of_order_is_decided_in_this_method": false}, "notes_on_the_results": {"notes": ["The second strongest line, at 1293 cm⁻¹, is 99% as strong as the strongest, so a small error could make them change places.", "The Born charges, as means over directions and each element's atoms, are 1.30 for K, 3.32 for Pb, 1.51 for Cu, 1.09 for N and −1.16 for O. A line's dipole needn't follow from the mean Born charges, since their principal values run from 1.23 to 2.02 for Cu, from −0.39 to 2.38 for N and from −2.19 to −0.14 for O.", "The remaining notes are on the crystal's structure and ground state.", "The crystal's relaxation began in space group Fm-3 with 22 atoms in the primitive cell, and didn't keep that symmetry.", "The magnetic order is undecided, since the lowest states are too close to rank with confidence. The spins lie 7.4 Å or more apart and hardly couple, so they would be paramagnetic at all but the lowest temperatures.", "Without a U, the gap in r²SCAN of a compound with moments on an open d shell can be several times too narrow."]}, "run_times": {"this_property": ["r²SCAN finite-difference Γ-point phonons with their ground state, 2 runs (22 atoms, spin-polarised): 5.8 min (5×5×5 k-mesh) and 44 min (8×8×8 k-mesh) on 16 vCPUs.", "r²SCAN single point with Berry-phase polarisation, 28 runs (22 atoms, 5×5×5 k-mesh, spin-polarised): 11 to 66 s each on 16 vCPUs, summing to 14 min.", "HSE06 single point (22 atoms, 3×3×3 k-mesh, spin-polarised): 42 s on 16 vCPUs (Intel Xeon).", "HSE06 DFPT permittivity and Born charges with their ground state (22 atoms, 3×3×3 k-mesh, further k-points of its own for the field's response, spin-polarised): 3.1 min on 32 vCPUs (AMD EPYC).", "Together these used 19 vCPU-hours."]}}